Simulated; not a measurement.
{"formula": "Ba2Sn3Sb", "space_group": "Fmmm", "property": "relaxed structure and formation energy", "method": {"name": "r²SCAN", "program": "dft", "known_error": "On alloys and other crystals with few anions or none in our tests, it missed measured formation enthalpies by 0.05 eV per atom and volumes by 1.5% on average. Its competing phases and elements may have used any of our builds. Put on one zero, their energies agreed within 0.13 meV per atom in nine of ten, but about one magnetic run in fifty ended in another state."}, "notes": ["A learned potential took the relaxation's first steps, and DFT finished it. No distortion of lower symmetry was looked for, except any that an order of spins or orbitals brings, so the crystal may be unstable against one.", "The values with spin–orbit coupling rest on a further run, with no atom moved. All the others leave it out.", "The hull is built from a list of measured and predicted phases of these elements, in the same method. Most of those were relaxed by a learned potential and then loosely by DFT, which in a few left the potential's cell as it was.", "The states at the Fermi level are averaged over about 0.1 eV.", "A label such as Ba1 counts that element's sites, in the structure's order.", "The formation energy is relative to bcc Ba, grey Sn and rhombohedral Sb.", "Our list of phases has no other structure of this formula, so none was compared.", "r²SCAN puts grey tin, the reference for Sn, about 0.1 eV per atom too far below white tin, the metal (against the real difference in Mehl et al., arXiv:2010.07168). So a metal's formation energy can be about 0.1 eV too high for each Sn atom, as our fit to measured intermetallics also finds, with a wide scatter. That changes its energy above the hull only where elemental Sn is a competing phase."], "structure": {"cell": {"a": 9.741, "b": 10.172, "c": 17.798}, "sites": [["Ba", "8f", 0.25, 0.25, 0.25], ["Ba", "8g", 0.2434, 0, 0], ["Sn", "8i", 0, 0, 0.3355], ["Sn", "16m", 0, 0.2464, 0.4175], ["Sb", "8i", 0, 0, 0.168]], "relaxed_in": "r²SCAN", "before_relaxation": {"source": "a calculated one from the Alexandria database", "space_group": "Fmmm", "cell": {"a": 9.676, "b": 10.225, "c": 18.059}, "sites": [["Ba", "8f", 0.25, 0.25, 0.25], ["Ba", "8g", 0.2439, 0, 0], ["Sn", "8i", 0, 0, 0.3349], ["Sn", "16m", 0, 0.2473, 0.4178], ["Sb", "8i", 0, 0, 0.1684]]}}, "values": {"formation_energy_eV_per_atom": -0.653, "energy_above_hull_meV_per_atom": 111, "cohesive_energy_eV_per_atom": 3.39, "band_gap_eV": 0.0, "states_at_fermi_level_per_eV_per_atom": 0.42, "unenhanced_sommerfeld_coefficient_mJ_per_K2_per_mol_of_atoms": 0.99, "density_g_per_cm3": 5.67, "volume_Å3_per_atom": 36.74, "magnetic_order": "none", "formation_energy_with_spin_orbit_eV_per_atom": -0.656, "band_gap_with_spin_orbit_eV": 0.0, "states_at_fermi_level_with_spin_orbit_per_eV_per_atom": 0.42, "dimensions_of_bonding": 3, "is_polar": false, "nearest_neighbours_Å": {"Sn–Sn": 2.9, "Sn–Sb": 2.98, "Ba–Sn": 3.8, "Ba–Sb": 3.81}, "neighbours": {"Ba1": "4 Sb at 3.81 Å and 8 Sn (4 at 3.84 and 4 at 3.85 Å)", "Ba2": "10 Sn (4 at 3.80, 4 at 3.83 and 2 at 3.85 Å) and 2 Sb at 3.82 Å", "Sn1": "2 Sn at 2.90 Å, 1 Sb at 2.98 Å and 6 Ba (4 at 3.84 and 2 at 3.85 Å)", "Sn2": "2 Sn at 2.90 and 2.94 Å, 1 Sb at 3.00 Å and 6 Ba (2 at 3.80, 2 at 3.83 and 2 at 3.85 Å)", "Sb": "3 Sn (1 at 2.98 and 2 at 3.00 Å) and 6 Ba (4 at 3.81 and 2 at 3.82 Å)"}, "lowest_mixture_of_other_formulas": [{"formula": "BaSn2", "space_group": "P-3m1", "share_of_atoms": 0.583, "formation_energy_eV_per_atom": -0.696, "structure_is_from": "the Materials Project"}, {"formula": "Ba5Sn2Sb6", "space_group": "Pbam", "share_of_atoms": 0.361, "formation_energy_eV_per_atom": -0.99, "structure_is_by_analogy": true}, {"formula": "Sn", "share_of_atoms": 0.056}], "energy_above_that_mixture_meV_per_atom": 111}, "notes_on_the_results": {"notes": ["No moments survive from a start with parallel spins."]}, "run_times": {"relaxation_and_ground_state": ["The learned potential PET-MAD, first guess at the structure, which DFT may not use (12 atoms): 13 s on 4 vCPUs (AMD EPYC).", "r²SCAN single point, 3 runs (12 atoms): from 20 s (75 k-points, light settings) to 42 s (32 k-points, spin-polarised) on 4 vCPUs (Intel Xeon), summing to 97 s.", "r²SCAN relaxation, 2 runs (12 atoms): 46 s (200 k-points, 6 steps) and 49 s (96 k-points, 9 steps) on 16 vCPUs (Intel Xeon).", "r²SCAN single point with band energies (12 atoms, 128 k-points, bands at 102 k-points): 37 s on 16 vCPUs (Intel Xeon).", "r²SCAN single point with density of states (12 atoms, 45 k-points, 360-point k-mesh for the density of states): 18 s on 16 vCPUs (Intel Xeon).", "r²SCAN+SOC single point with density of states (12 atoms, 45 k-points, 360-point k-mesh for the density of states): 54 s on 16 vCPUs (Intel Xeon).", "Together these used 62 vCPU-minutes."]}}